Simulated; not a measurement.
{"formula": "Sr3TbRhO6", "space_group": "R-3c", "property": "orbital make-up of the electronic states", "method": {"name": "r²SCAN, with Löwdin's projections of the states", "program": "our DFT code", "known_error": "In our tests on 61 crystals, our DFT code and VASP agreed within 0.05 eV on a centre and 1 point on a share nine times in ten, but another choice of orbitals often changes a share by 10 to 60% of itself, and typically moves a centre by 0.1 eV, or by 0.3 for an early metal's d and 0.7 for a metal's p."}, "notes": ["Our DFT code projects the states on free atoms' orbitals, made orthogonal by Löwdin's method, and our own script averages over energy, so counts and shares are approximate.", "A shell's centre is the mean energy of the middle 80% of its filled states, over all its element's atoms, and its marks are the means around their 10% and 90% points. Its count includes its share of the bonds, so a formally empty shell has one too.", "What a shell has below the lowest energy that is counted, as in the 2s bands of N, O and F, is left out, so its count can be short.", "Energies are from the valence-band top, and states are counted down to −12 eV. A shell may have gaps between its marks, so its centre is a mean and needn't be a level. Weight in a distant band can pull a mark far out, and the centre too.", "The shares of the highest filled and the lowest empty state are means over any states that are degenerate with them. Those within 0.3 eV can differ, since a flatter band nearby can outweigh that state.", "The rest of the states lies in shells that aren't named, such as most elements' outer s, or in no orbital, as between the atoms. Most metals' empty p shells aren't projected on, so their neighbours' counts and shares take in part of that weight.", "The empty d shell of Sr is projected on for the shares, and not for the counts.", "The d shells of Sr and Tb are wide enough to take in part of the neighbours' states, so their weight in the filled states can be too high.", "The remaining notes are on the crystal's structure and ground state.", "Tb is calculated as trivalent, with its 4f electrons held in the core, so their moment and levels are left out. Its PAW file is pslibrary's, regenerated with an added f projector that was set by agreement with VASP.", "Tb's filled 4f level can really lie above the anions' bands, and narrow the gap greatly.", "The gap in r²SCAN is usually too narrow, unless a real 4f level lies inside it."], "structure": {"cell": {"a": 9.785, "c": 11.35}, "sites": [["Sr", "18e", 0.3695, 0, 0.25], ["Tb", "6a", 0, 0, 0.25], ["Rh", "6b", 0, 0, 0], ["O", "36f", 0.0226, 0.1796, 0.3884]], "relaxed_in": "r²SCAN", "starting_structure": "a calculated one from the Materials Project"}, "values": {"filled_shells": {"Tb 5d": {"electrons_per_atom": 1.4, "centre_eV": -3.42, "lower_mark_eV": -4.9, "upper_mark_eV": -1.6}, "Rh 4d": {"electrons_per_atom": 7.3, "centre_eV": -2.4, "lower_mark_eV": -4.8, "upper_mark_eV": -0.2}, "O 2p": {"electrons_per_atom": 5.1, "centre_eV": -2.93, "lower_mark_eV": -4.6, "upper_mark_eV": -1.3}}, "shares_within_0.3_eV_of_the_valence_band_top_percent": {"Rh 4d": 59, "O 2p": 36, "Sr 4d": 2, "Tb 5d": 1, "the rest": 2}, "shares_within_0.3_eV_of_the_conduction_band_bottom_percent": {"Rh 4d": 53, "O 2p": 32, "Sr 4d": 6, "Tb 5d": 1, "the rest": 8}, "shares_of_the_highest_filled_state_percent": {"Rh 4d": 57, "O 2p": 39, "Sr 4d": 1, "the rest": 2}, "shares_of_the_lowest_empty_state_percent": {"Rh 4d": 51, "O 2p": 27, "Sr 4d": 10, "Tb 5d": 4, "the rest": 8}}, "ground_state": {"method": "r²SCAN", "program": "our DFT code", "energy_above_hull_meV_per_atom": 0, "magnetic_order_without_4f_moments": "none"}, "run_times": {"this_property": ["Our DFT code, r²SCAN single point with density of states, 2 runs (22 atoms, 4×4×4 k-mesh, 8×8×8 k-mesh for the density of states): 25 to 27 s each on 16 vCPUs (AMD EPYC).", "Of these, the runs added for the analysis of the shells (methods run: r²SCAN) used 7.2 vCPU-minutes.", "Of these, the runs added for the analysis of the band edges (methods run: r²SCAN) used 6.7 vCPU-minutes.", "A calculation may also rest on runs that weren't added for it."]}}